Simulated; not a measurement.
{"series": "Loss of a proton from Cr(III) with 1 × L, at a net charge of 0", "what_changes": "the ligand L", "about": "These values are gathered from the members' own records, and the series may have further members that aren't given here. A pair of members is compared in the methods that have both. The methods disagree on it if two put it in opposite orders, each by more than any stated margin, and it's otherwise too close to tell if one is within that margin. Signs are counted likewise. A percentage is null where the mean size is within the margin. Agreement between methods doesn't show that they're right.", "quantities": [{"quantity": "pKa, with 12 outer waters", "methods_and_checks": ["Single points in def2-TZVPD and SMD water, with any CCSD(T) in a local approximation (DLPNO) and near its basis limit, on B3LYP-D4's structures and vibrations of the lowest forms that a learned potential proposed, at 25 °C. Any CCSD(T) has ωB97M-V's outer waters. All methods share their arrangements, which scatter by about 6 kJ/mol a solute, so small differences between members may be chance. Against 183 pKa values of complexes and oxoacids that were measured, or follow from measured constants, ωB97M-V's values with 12 outer waters were 1.6 powers of ten off on average (26% of their mean size), with a mean error of −0.3. The other methods' average misses were: PBE0-D3(BJ) 2.2, r²SCAN-D4 2.6, CCSD(T) 2.1 (on 81). Between like-charged cases that differ only in the ion or the ligand, the 1548 changes were off by 55% of their measured mean size, and 90% of the 1221 of a power of ten or more had the right sign. Within one oxidation state, the 563 changes were off by 80% of their measured mean size, and 85% of the 362 of a power of ten or more had the right sign. The check of ωB97M-V, whose marks were 2 powers of ten, 50% and 85%, was missed. "], "members": [{"member": "1-hydroxyethane-1,1-diphosphonate", "note": "[Cr(C₂H₅O₇P₂)(H₂O)₄] ⇌ [Cr(C₂H₄O₇P₂)(H₂O)₄]⁻ + H⁺.", "ωB97M-V": 1.6, "PBE0-D3(BJ)": -1.2, "r²SCAN-D4": -0.7}, {"member": "citrate", "note": "[Cr(C₆H₅O₇)(H₂O)₃] ⇌ [Cr(C₆H₅O₇)(OH)(H₂O)₂]⁻ + H⁺.", "ωB97M-V": 6.8, "PBE0-D3(BJ)": 6.8, "r²SCAN-D4": 5.8}], "agreement": {"margin": 0.5, "all methods": {"on_each_member's_sign": {"agree": 1, "disagree": 1}, "on_each_pair's_order": {"agree": 1, "disagree": 0}}, "PBE0-D3(BJ) against ωB97M-V": {"on_each_member's_sign": {"agree": 1, "disagree": 1}, "on_each_pair's_order": {"agree": 1, "disagree": 0}, "mean_difference": -1.4, "mean_absolute_difference_as_percent_of_the_mean_size": 33.3, "mean_absolute_difference_in_changes_between_members_as_percent_of_their_mean_size": 53.8}, "r²SCAN-D4 against ωB97M-V": {"on_each_member's_sign": {"agree": 1, "disagree": 1}, "on_each_pair's_order": {"agree": 1, "disagree": 0}, "mean_difference": -1.65, "mean_absolute_difference_as_percent_of_the_mean_size": 39.3, "mean_absolute_difference_in_changes_between_members_as_percent_of_their_mean_size": 25.0}}}, {"quantity": "pKa, with no outer waters", "methods_and_checks": ["Single points in def2-TZVPD and SMD water, with any CCSD(T) in a local approximation (DLPNO) and near its basis limit, on B3LYP-D4's structures and vibrations of the lowest forms that a learned potential proposed, at 25 °C. Each species' form was chosen by ωB97M-V, allowing for outer waters, and so needn't be its lowest without them, or in another method. Against 184 pKa values of complexes and oxoacids that were measured, or follow from measured constants, ωB97M-V's values with no outer waters were 3.7 powers of ten off on average (61% of their mean size), with a mean error of −1.6. The other methods' average misses were: PBE0-D3(BJ) 3.7, r²SCAN-D4 3.6, LC-ωPBE-D3(BJ) 3.8, CCSD(T) 4.3 (on 98). Between like-charged cases that differ only in the ion or the ligand, the 1583 changes were off by 91% of their measured mean size, and 87% of the 1256 of a power of ten or more had the right sign. Within one oxidation state, the 564 changes were off by 118% of their measured mean size, and 85% of the 363 of a power of ten or more had the right sign. The check of ωB97M-V, whose marks were 2 powers of ten, 50% and 85%, was missed. "], "members": [{"member": "1-hydroxyethane-1,1-diphosphonate", "note": "[Cr(C₂H₅O₇P₂)(H₂O)₄] ⇌ [Cr(C₂H₅O₇P₂)(OH)(H₂O)₃]⁻ + H⁺.", "ωB97M-V": 3.1, "PBE0-D3(BJ)": 4.9, "r²SCAN-D4": 4.1, "LC-ωPBE-D3(BJ)": 4.6}, {"member": "citrate", "note": "[Cr(C₆H₅O₇)(H₂O)₃] ⇌ [Cr(C₆H₅O₇)(OH)(H₂O)₂]⁻ + H⁺.", "ωB97M-V": 4.4, "PBE0-D3(BJ)": 7.4, "r²SCAN-D4": 5.9, "LC-ωPBE-D3(BJ)": 7.4}], "agreement": {"margin": 0.5, "all methods": {"on_each_member's_sign": {"agree": 2, "disagree": 0}, "on_each_pair's_order": {"agree": 1, "disagree": 0}}, "PBE0-D3(BJ) against ωB97M-V": {"on_each_member's_sign": {"agree": 2, "disagree": 0}, "on_each_pair's_order": {"agree": 1, "disagree": 0}, "mean_difference": 2.4, "mean_absolute_difference_as_percent_of_the_mean_size": 64.0, "mean_absolute_difference_in_changes_between_members_as_percent_of_their_mean_size": 92.3}, "r²SCAN-D4 against ωB97M-V": {"on_each_member's_sign": {"agree": 2, "disagree": 0}, "on_each_pair's_order": {"agree": 1, "disagree": 0}, "mean_difference": 1.25, "mean_absolute_difference_as_percent_of_the_mean_size": 33.3, "mean_absolute_difference_in_changes_between_members_as_percent_of_their_mean_size": 38.5}, "LC-ωPBE-D3(BJ) against ωB97M-V": {"on_each_member's_sign": {"agree": 2, "disagree": 0}, "on_each_pair's_order": {"agree": 1, "disagree": 0}, "mean_difference": 2.25, "mean_absolute_difference_as_percent_of_the_mean_size": 60.0, "mean_absolute_difference_in_changes_between_members_as_percent_of_their_mean_size": 115.4}}}]}